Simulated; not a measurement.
{"formula": "Fe2Se3", "space_group": "C2/m", "property": "magnetic moments under pressure", "method": {"name": "r²SCAN, from cells of slightly less and more volume with the shape and atoms relaxed, at 0 K", "program": "dft", "known_error": "In our tests of r²SCAN on three strongly magnetic metals, the net moment's fall with pressure was within 12% of the measured one in two of them, but three times too small in YFe₂, and in 29 crystals whose d ln m/d ln V was 1 or more, another meta-GGA found no magnetic order in half, and typically differed by a factor of two in the rest."}, "notes": ["The remaining notes are on the crystal's structure and ground state.", "Without a U, r²SCAN can turn an insulating sulfide or selenide with moments into a metal, as r²SCAN did GaV₄S₈ in our tests, though most such metals had no gap in HSE06 either.", "r²SCAN can give a metal moments that are too large, or that the real one lacks, and can choose the wrong order."], "structure": {"cell": {"a": 13.252, "b": 3.621, "c": 8.485, "beta": 104.14}, "sites": [["Fe", "4i", 0.144, 0, 0.3184], ["Fe", "4i", 0.3403, 0, 0.1646], ["Se", "4i", 0.1383, 0, 0.0286], ["Se", "4i", 0.2058, 0, 0.6395], ["Se", "4i", 0.4809, 0, 0.681]], "relaxed_in": "r²SCAN", "starting_structure": "a calculated one from the Open Quantum Materials Database"}, "values": {"log_moment_slope_with_log_volume": 0.6, "hydrostatic_bulk_modulus_GPa": 50.3}, "ground_state": {"method": "r²SCAN", "program": "dft", "energy_above_hull_meV_per_atom": 97, "magnetic_order": "ferrimagnetic"}, "notes_on_the_results": {"notes": ["With 2% less and more volume (steps of 0.02 in ln V), and the shape and atoms relaxed, in the same magnetic order, the pressure changes by +1.02 and −0.99 GPa, which is a bulk modulus of 50.3 GPa. Each 1% of volume changes a by 0.42%, b by 0.34% and c by 0.26%, and the angles too.", "The integral of the spin density's size, which is 1.51 μB per atom, changes by −1.27% when squeezed and by +1.13% when stretched, so d ln m/d ln V is 0.60. The net moment changes by −0.003 and 0.000 μB per formula unit.", "The remaining notes are on the crystal's structure and ground state.", "Its opposed Fe moments are equal, as in an antiferromagnet, and it counts as ferrimagnetic only because no symmetry relates their sites."]}, "run_times": {"this_property": ["r²SCAN relaxation in a fixed cell, 9 runs (10 atoms, 480 k-points, spin-polarised): from 41 s (2 steps) to 69 s (5 steps) on 16 vCPUs (AMD EPYC), summing to 7.9 min."]}}